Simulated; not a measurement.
{"formula": "SnP3O9", "space_group": "P-6c2", "property": "electric field gradients and quadrupole couplings", "method": {"name": "r²SCAN", "program": "dft", "known_error": "In our tests on 74 crystals, none a known magnet or with a U, 83 quadrupole couplings lay typically 10% from the measured ones, but small ones can be far off, and in four salts with nearly degenerate d orbitals Fe's Mössbauer splittings were mostly 1.6 to 3 times too large."}, "notes": ["The gradients are for atoms at rest. Vzz is the tensor's principal value of largest size. A coupling is the size of eQVzz/h, for the isotope's tabulated quadrupole moment Q (Stone, IAEA, INDC(NDS)-0833, 2021). A site's number counts its element's sites in the structure's order.", "Spin–orbit coupling is left out, which can move the gradients at and beside Sn. In our tests it moved some heavy elements' by next to nothing, and Bi's in Bi₂Se₃ by over half.", "The gradients are those of the magnetic state, whose order, uneven filling of the orbitals or slight distortion can give a site a gradient or an asymmetry that the structure's symmetry forbids. Where it makes a site's atoms differ, the largest is given. An NQR line leaves out the hyperfine field of that order, which would split it.", "The remaining notes are on the crystal's structure and ground state.", "r²SCAN can choose the wrong magnetic order, or give one to a crystal that really has none."], "caution": "Some of these results are doubtful; see the notes after them.", "structure": {"cell": {"a": 6.765, "c": 10.203}, "sites": [["Sn", "2a", 0, 0, 0], ["P", "6k", 0.1085, 0.3925, 0.25], ["O", "6k", 0.1021, 0.6247, 0.25], ["O", "12l", 0.2638, -0.0049, 0.1251]], "relaxed_in": "r²SCAN", "starting_structure": "a calculated one from the Materials Project"}, "values": {"sites": {"Sn": {"Vzz_1e21_V_per_m2": -3.98, "asymmetry": 0.0}, "P": {"Vzz_1e21_V_per_m2": 6.2, "asymmetry": 0.97}, "O1": {"Vzz_1e21_V_per_m2": 14.1, "asymmetry": 0.38, "Vzz_axis": "at right angles to c", "isotope": "17O", "quadrupole_coupling_size_MHz": 8.71, "highest_NQR_line_MHz": 2.54}, "O2": {"Vzz_1e21_V_per_m2": 10.5, "asymmetry": 0.36, "Vzz_axis": "at 13° to its shortest bond (to P)", "isotope": "17O", "quadrupole_coupling_size_MHz": 6.48, "highest_NQR_line_MHz": 1.9}}}, "ground_state": {"method": "r²SCAN", "program": "dft", "energy_above_hull_meV_per_atom": 94, "magnetic_order": "antiferromagnetic"}, "notes_on_the_results": {"notes": ["By Löwdin's projections, O1's p orbital along the axis of Vzz holds 1.47 electrons, and the two across it 1.81 each on average; O2's p orbital along the axis of Vzz holds 1.52 electrons, and the two across it 1.78 each on average. These counts move charge from anions to cations, so they compare only between sites with like neighbours, and to about 0.03 electron. In our tests such counts followed large changes of a gradient, but not always those of about 10%.", "Where the asymmetry is near 1, Vzz's sign and axis say little.", "The remaining notes are on the crystal's structure and ground state.", "Another structure of this formula, one from the Materials Project in space group P312, lies 61 meV per atom below the crystal.", "Where a spin is spread over several atoms, as here, the gap in r²SCAN was typically about half of HSE06's in our tests.", "By the formula's charges, its Sn has a partly filled s shell, so in the real crystal those ions may split into two valences, and have no moments. In our tests the lowest forms of BaBiO₃, SrBiO₃ and BiO₂ had two Bi sites and no moments."]}, "run_times": {"this_property": ["r²SCAN single point with electric field gradients (52 atoms, 72 k-points, spin-polarised): 1.8 min on 16 vCPUs (Intel Xeon).", "r²SCAN single point (52 atoms, 72 k-points, spin-polarised): 3.4 min on 16 vCPUs (Intel Xeon).", "Together these used 84 vCPU-minutes."]}}